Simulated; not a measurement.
{"formula": "Ca2ZrTiSi2O10", "space_group": "P-1", "property": "point defect", "of": {"defect": "O vacancy", "site": ["O", "2i", 0.2724, 0.3915, 0.1113]}, "method": {"name": "HSE06 supercell at one k-point, with the atoms held where r²SCAN left them after a search in PBEsol, and corrected for its size", "program": "VASP 6.6.1, with our DFT code for the band gap and the permittivities, and pydefect 0.10.1 for the correction", "known_error": "Seven anion vacancies' levels were 0.5 eV from measured ones on average."}, "notes": ["Charges from +2 to 0 were calculated, in a supercell of 80 atoms whose images lie 10.2 Å apart. There, at one mean-value k-point, away from Γ, VASP relaxed eight defect structures with PBEsol, and then, with r²SCAN, the best at each charge that the defect held. A relaxation stops, often at its first step in the second functional, once it is predicted to gain under 4 meV more in the first or 8 meV in the second, and that gain is counted. One that runs out of steps may have up to 50 meV left. The size correction (after Kumagai and Oba) uses a static permittivity of 12 to 28 by axis. Of three sites it is on the one that is lowest at a charge of +2, by 1.10 and 1.83 eV in PBEsol. Its other charges were started only there, and on another site its levels may differ. Of the five sites that O has, only three were calculated.", "The remaining notes are on the crystal's structure and ground state.", "In a wide-gap oxide of Ti, V, Nb, Ta, Mo or W, the gap in r²SCAN is typically 0 to 15% below the measured edge of absorption, by our tests."], "caution": "Some of these results are doubtful; see the notes after them.", "values": {"host_band_gap_eV": 5.01, "stable_charges": [2, 1, 0], "further_charges_may_be_stable": true, "transition_levels": [{"charges": "+2/+1", "above_valence_band_eV": 3.99, "below_conduction_band_eV": 1.02}, {"charges": "+1/0", "above_valence_band_eV": 4.08, "below_conduction_band_eV": 0.94}]}, "structure": {"cell": {"a": 5.415, "b": 5.583, "c": 7.252, "alpha": 104.26, "beta": 102.65, "gamma": 106.41}, "sites": [["Ca", "2i", 0.3373, 0.6684, 0.7041], ["Zr", "1a", 0, 0, 0], ["Ti", "1b", 0, 0, 0.5], ["Si", "2i", 0.323, 0.6858, 0.2556], ["O", "2i", 0.0876, 0.9294, 0.7379], ["O", "2i", 0.0943, 0.6815, 0.3733], ["O", "2i", 0.2724, 0.3915, 0.1113], ["O", "2i", 0.323, 0.8888, 0.1289], ["O", "2i", 0.3894, 0.2396, 0.5691]], "relaxed_in": "r²SCAN", "starting_structure": "a calculated one from the Materials Project"}, "ground_state": {"method": "r²SCAN", "program": "our DFT code", "energy_above_hull_meV_per_atom": 10, "magnetic_order": "none"}, "notes_on_the_results": {"notes": ["VASP then ran HSE06 on three of the defect's structures and on the perfect cell, with the atoms held. Those are the states that were stable in r²SCAN or might become so, and the hybrid hasn't tested any other charge. The valence-band top is the perfect cell's highest level, moved by r²SCAN's step from its k-point to the true top, and the gap of 5.0 eV is HSE06's by our DFT code.", "As the Fermi level rises through the gap, the defect's charge goes from +2 to +1, then 0. (+2/+1) lies 3.99 eV above the valence-band top and 1.02 eV below the conduction-band bottom. (+1/0) lies 4.08 eV above the valence-band top and 0.94 eV below the conduction-band bottom. No negative state was found to be stable in the gap.", "Counting from the valence-band top, the study from r²SCAN's energies, in the same gap, has (+2/+1) at 3.79 eV; (+1/0) unsettled at 4.05 eV. That study's energy at a charge of +1 isn't plain r²SCAN's, whose self-interaction tends to spread a carrier. The trapped electron's energy is taken from its orbital, as calculated in the same structure without that carrier.", "At a charge of +2, its nearest Si (at first 1.63 Å away) moves about 0.95 Å outwards. At a charge of +1, with one unpaired electron and 93% of the atoms' spin on one Ti, its nearest Si (at first 1.63 Å away) moves about 0.9 Å outwards. At a charge of 0, its nearest Si (at first 1.63 Å away) moves about 0.2 Å inwards.", "With self-interaction taken out, the study in r²SCAN traps an electron 1.23 eV from the conduction-band bottom, at a charge of +1. Methods can differ by half an eV or more on such a carrier, even on one structure.", "No run was made at a negative charge, since the search stops where PBEsol shows no level of the defect's own for more electrons, so such a state isn't ruled out.", "The charge +1 is stable by only 0.04 eV, which is within this method's error, so it may not be stable at all. In such a compound of Ti, HSE06's gap may be too wide as well as too narrow, and the levels' depths err with it."]}, "run_times": {"this_property": ["Our DFT code, r²SCAN single point (16 atoms, 60 k-points): 15 s on 4 vCPUs (Intel Xeon).", "Our DFT code, HSE06 single point with band energies (16 atoms, 36 k-points, bands at 2 k-points): 55 s on 16 vCPUs (AMD EPYC).", "Our DFT code, r²SCAN single point with band energies (16 atoms, 120 k-points, bands at 4 k-points): 9 s on 16 vCPUs (AMD EPYC).", "Our DFT code, r²SCAN DFPT Γ-point phonons, permittivity and Born charges with their ground state (16 atoms, 60 k-points, further k-points of its own for the field's response): 39 s on 16 vCPUs (AMD EPYC).", "pydefect, finite-size charge corrections, 18 runs: 2 to 5 s each on 4 vCPUs, summing to 48 s.", "Its runs, timed or not, include those on the perfect crystal, and the semilocal search for the defect's structures."]}}